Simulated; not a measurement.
{"formula": "Hf3Mo2Pd", "space_group": "Cmmm", "property": "electric field gradients and quadrupole couplings", "method": {"name": "r²SCAN", "program": "our DFT code", "known_error": "In our tests on 74 crystals, 83 quadrupole couplings of various elements lay typically 10% from the measured ones, and within 25% four times in five, though small ones can be far off."}, "notes": ["The gradients are for atoms at rest. Vzz is the tensor's principal value of largest size. A coupling is the size of eQVzz/h, for the isotope's tabulated quadrupole moment Q (Stone, IAEA, INDC(NDS)-0833, 2021). A site's number counts its element's sites in the structure's order.", "Spin–orbit coupling is left out, which can move the gradients at and beside Hf. In our tests it moved some heavy elements' by next to nothing, and Bi's in Bi₂Se₃ by over half.", "The gradient at Pd is what is left of large parts that cancel. In our repeats of gradients over 0.3 × 10²¹ V/m² that passed our other checks, our DFT code's and VASP's sizes differed by over a quarter at 3 of 36 sites of Pd and 12 of 55 of Pt."], "caution": "Some of these results are doubtful; see the notes after them.", "values": {"sites": {"Hf1": {"Vzz_1e21_V_per_m2": 8.15, "asymmetry": 0.3, "Vzz_axis": "along a", "isotope": "177Hf", "quadrupole_coupling_size_MHz": 664, "highest_NQR_line_MHz": 141}, "Hf2": {"Vzz_1e21_V_per_m2": 4.95, "asymmetry": 0.72, "Vzz_axis": "along b", "isotope": "177Hf", "quadrupole_coupling_size_MHz": 404, "highest_NQR_line_MHz": 81.7}, "Mo": {"Vzz_1e21_V_per_m2": -4.8, "asymmetry": 0.48, "isotope": "95Mo", "quadrupole_coupling_size_MHz": 2.55, "highest_NQR_line_MHz": 0.735}, "Pd": {"Vzz_1e21_V_per_m2": 10.0, "asymmetry": 0.21, "isotope": "105Pd", "quadrupole_coupling_size_MHz": 160, "highest_NQR_line_MHz": 47.5}}}, "structure": {"cell": {"a": 4.744, "b": 13.812, "c": 3.302}, "sites": [["Hf", "2a", 0, 0, 0], ["Hf", "4i", 0, 0.3298, 0], ["Mo", "4j", 0, 0.1651, 0.5], ["Pd", "2c", 0.5, 0, 0.5]], "relaxed_in": "r²SCAN", "starting_structure": "a calculated one from the Alexandria database"}, "ground_state": {"method": "r²SCAN", "program": "our DFT code", "energy_above_hull_meV_per_atom": 69, "magnetic_order": "none"}, "notes_on_the_results": {"notes": ["At Mo and Pd, a coarser mesh of k-points may change the gradient by up to a quarter, or by 0.04 × 10²¹ V/m² where it is small."]}, "run_times": {"this_property": ["Our DFT code, r²SCAN single point with electric field gradients (6 atoms, 3,672 k-points): 29 s on 16 vCPUs (AMD EPYC).", "Our DFT code, r²SCAN single point with electric field gradients (6 atoms, 1,800 k-points): 51 s on 4 vCPUs (AMD EPYC).", "Together these used 11 vCPU-minutes."]}}